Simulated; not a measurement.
{"formula": "Ca2Ga2O5", "space_group": "Ima2", "property": "Pockels effect", "method": {"name": "r²SCAN perturbation theory for χ⁽²⁾, the Raman tensors, the Born charges and the vibrations at Γ, in a clamped cell at 0 K and at low optical frequency", "program": "The DFT code, with our own scripts for combining those by Veithen, Gonze and Ghosez's formula", "known_error": "In our tests on ten bulk crystals with gaps over 1.5 eV in r²SCAN, a main entry was typically 16% from the measured one and 0.6 to 1.3 times it, but three or four times off against films of AlN and GaN, and other entries were rougher."}, "notes": ["r is in Voigt's notation, with x, y and z along a, b and c. Symmetry gives the entries that aren't listed, and all change sign in the inverted crystal.", "Each largest value is over all polarisations of the light and directions of the field. The field's sense, which isn't given, is the one that makes r positive, and its parts' signs follow that.", "A field E changes the refractive index n by −n³rE/2.", "The remaining notes are on the crystal's structure and ground state.", "The gap in r²SCAN is typically 20 to 30% too narrow, by our tests."], "structure": {"cell": {"a": 14.581, "b": 5.57, "c": 5.351}, "sites": [["Ca", "8c", 0.1071, 0.0276, 0], ["Ga", "4a", 0, 0, 0.4884], ["Ga", "4b", 0.25, 0.5706, 0.0354], ["O", "4b", 0.25, 0.6238, 0.3855], ["O", "8c", 0.0142, 0.7458, 0.2401], ["O", "8c", 0.1411, 0.0702, 0.4581]], "relaxed_in": "r²SCAN", "starting_structure": "a calculated one from the Materials Project"}, "values": {"largest_r_pm_per_V": 2.25, "largest_n3r_pm_per_V": 15.2, "largest_n3r_over_the_permittivity_along_the_field_pm_per_V": 0.89, "of_the_largest_r": {"light_polarised": "along c", "field": "along c", "electrons_part_pm_per_V": 0.26, "ions_part_pm_per_V": 1.99, "clamped_permittivity_along_the_field": 17.0, "vibrations_that_give_most": [{"frequency_cm-1": 198, "part_pm_per_V": 1.35, "kinetic_energy": "35% on Ga, 32% on O and 32% on Ca"}, {"frequency_cm-1": 128, "part_pm_per_V": 0.55, "kinetic_energy": "50% on Ga, 26% on O and 24% on Ca"}]}, "r_pm_per_V": {"r33": -2.25, "r13": 0.91, "r51": 0.89, "r23": 0.52, "r42": 0.36}, "electrons_parts_pm_per_V": {"r33": -0.26, "r13": 0.36, "r51": 0.37, "r23": 0.19, "r42": 0.19}, "ions_parts_pm_per_V": {"r33": -1.99, "r13": 0.55, "r51": 0.52, "r23": 0.33, "r42": 0.17}, "refractive_indices_for_light_polarised": {"along a": 1.918, "along b": 1.896, "along c": 1.892}}, "ground_state": {"method": "r²SCAN", "program": "dft", "energy_above_hull_meV_per_atom": 9, "magnetic_order": "none"}, "notes_on_the_results": {"notes": ["The electrons' response keeps r²SCAN's own gap, which is about 3.0 eV on its k-mesh, though a mesh can miss the band edges. The cell is clamped, as above its acoustic resonances, so the part that a piezoelectric strain adds is left out.", "The product n³r is largest for about the same light and field as r.", "The ratio of n³r to the clamped permittivity along the field is largest for about the same light and field as r."]}, "run_times": {"this_property": ["r²SCAN DFPT Raman tensors and χ⁽²⁾ with their ground state (18 atoms, 3×3×3 k-mesh, 6×6×6 k-mesh for the field's response in a reduced basis): 34 min on 16 vCPUs (AMD EPYC).", "r²SCAN DFPT Γ-point phonons, permittivity and Born charges with their ground state (18 atoms, 48 k-points, 576-point k-mesh for the field's response in a reduced basis): 16 min on 16 vCPUs (Intel Xeon).", "Together these used 13 vCPU-hours."]}}